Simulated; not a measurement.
{"formula": "BiP3O9", "space_group": "C222_1", "property": "large polarons", "method": {"name": "r²SCAN, by Fröhlich's model and Feynman's solution of it, from the band masses, the Born charges and the vibrations at Γ", "program": "dft", "known_error": "In our tests on six simple semiconductors and halides, the electrons' coupling lay within 20% of the value that follows from measurements in five (listed by Devreese, arXiv:cond-mat/0004497) and was half of it in CuCl (whose measured phonon we took from memory), and holes, edges of d or f bands and compounds of Pb, Bi or Po weren't tested."}, "notes": ["Spin–orbit coupling is left out. Where an edge is made of the levels of Bi, other than s levels, it can change that carrier's mass severalfold, and the other values change with the mass.", "Masses are in electron masses, at the polar phonons' energy from each band edge, and α is the Fröhlich coupling. The model leaves out short-range forces, which can trap a carrier whatever its α.", "Here k is in the reciprocal vectors of the cell that is given.", "The remaining notes are on the crystal's structure and ground state.", "With spin–orbit coupling a gap in r²SCAN is usually too narrow, so it needn't be nearer the real one than the gap without."], "caution": "Some of these results are doubtful; see the notes after them.", "structure": {"cell": {"a": 8.614, "b": 11.151, "c": 7.241}, "sites": [["Bi", "4a", 0.1401, 0, 0], ["P", "4a", 0.7451, 0, 0], ["P", "8c", 0.0101, 0.3246, 0.4542], ["O", "4b", 0, 0.378, 0.25], ["O", "8c", 0.0181, 0.1942, 0.041], ["O", "8c", 0.1336, 0.3914, 0.9511], ["O", "8c", 0.1562, 0.3713, 0.5387], ["O", "8c", 0.1616, 0.0238, 0.6711]], "relaxed_in": "r²SCAN", "starting_structure": "a calculated one from the Alexandria database"}, "values": {"electron_frohlich_coupling": null, "electron_polaron_binding_meV": null, "electron_polaron_mass_m_e": null, "hole_frohlich_coupling": null, "hole_polaron_binding_meV": null, "hole_polaron_mass_m_e": null, "mean_longitudinal_polar_phonon_meV": 48}, "ground_state": {"method": "r²SCAN", "program": "dft", "energy_above_hull_meV_per_atom": 6, "magnetic_order": "none"}, "notes_on_the_results": {"notes": ["ε∞ is 3.00 and ε₀ is 13.2, and 1/ε∞ − 1/ε₀, as a mean over directions, is 0.256. The longitudinal polar modes that screen most lie between 21 and 162 meV. One mean stands for them only roughly.", "Electrons, at a point near k = (0.5, 0.5, 0.41): the conductivity mass is 0.89, and α uses ⟨√m⟩² = 2.0. Summed over the polar modes, α is 6.67, and with a mean phonon of 48 meV the length √(ħ/2mω) is 6.2 Å. The polaron is bound by 368 meV, and its mass is 4.6. With the band's anisotropy, the coupling is taken to add to the polaron's mass as α = 5.55 would in a round band. By direction and band, the masses run from about 1.1 to 15 or more, so one mass stands for them only roughly. The polaron's binding and mass are unsure, since so strongly coupled a carrier may well trap itself and hop, which a large polaron's model doesn't describe. None of these numbers for the electrons counts as a value, since their band is so far from a parabola that the fitted conductivity mass may be far too light, and since in r²SCAN another valley at a point near k = (0.25, 0, 0.43), or a flat stretch of the band, lies within 0.05 eV of their edge, and the model leaves that out.", "Holes, at a point near k = (0, 0.4, 0.5): the conductivity mass is 7.3, and α uses ⟨√m⟩² = 8.0, over 2 bands. Summed over the polar modes, α is 13.62, and with a mean phonon of 47 meV the length √(ħ/2mω) is 3.2 Å. The polaron is bound by 1060 meV, and its mass is 5400. The bands' mixing, which is left out, would make the polaron heavier. By direction and band, the masses run from about 4.3 to 44 or more, so one mass stands for them only roughly. The polaron's binding and mass are unsure, since so strongly coupled a carrier may well trap itself and hop, which a large polaron's model doesn't describe. None of these numbers for the holes counts as a value, since in r²SCAN another valley at a point near k = (0, 0, 0.31), or a flat stretch of the band, lies within 0.05 eV of their edge, and the model leaves that out.", "The lowest vibration at Γ, at 22 cm⁻¹, is too near zero to tell whether the crystal would distort.", "The stiffness against its softest strain is too small, or too uncertain, to tell whether the structure is mechanically stable.", "The remaining notes are on the crystal's structure and ground state.", "The crystal lies 6 meV per atom above another structure of this formula, a measured one (COD 2106720) in space group P2_1/c.", "Without spin–orbit coupling, a wide gap in r²SCAN of an oxide of Bi is typically within about 10% of the measured edge of absorption."]}, "run_times": {"this_property": ["r²SCAN DFPT Γ-point phonons, permittivity and Born charges with their ground state (26 atoms, 32 k-points, further k-points of its own for the field's response): 61 s on 16 vCPUs (Intel Xeon).", "r²SCAN single point with band energies, 2 runs (26 atoms, 32 k-points): 34 s (bands at 98 k-points) and 60 s (bands at 196 k-points) on 16 vCPUs (Intel Xeon).", "r²SCAN single point with band energies, 5 runs (26 atoms, 32 k-points): from 19 s (bands at 1 k-point) to 36 s (bands at 14 k-points) on 4 vCPUs (Intel Xeon), summing to 2.5 min.", "Together these used 51 vCPU-minutes."]}}